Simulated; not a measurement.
{"formula": "CuAgZnAl", "space_group": "P4mm", "property": "electric field gradients and quadrupole couplings", "method": {"name": "r²SCAN", "program": "dft", "known_error": "In our tests on 74 crystals, 83 quadrupole couplings of various elements lay typically 10% from the measured ones, and within 25% four times in five, though small ones can be far off."}, "notes": ["The gradients are for atoms at rest. Vzz is the tensor's principal value of largest size. A coupling is the size of eQVzz/h, for the isotope's tabulated quadrupole moment Q (Stone, IAEA, INDC(NDS)-0833, 2021)."], "caution": "Some of these results are doubtful; see the notes after them.", "structure": {"cell": {"a": 2.957, "c": 6.504}, "sites": [["Cu", "1a", 0, 0, 0], ["Ag", "1a", 0, 0, 0.5034], ["Zn", "1b", 0.5, 0.5, 0.7784], ["Al", "1b", 0.5, 0.5, 0.2225]], "relaxed_in": "r²SCAN", "starting_structure": "a calculated one from the Alexandria database"}, "values": {"sites": {"Cu": {"Vzz_1e21_V_per_m2": 1.02, "asymmetry": 0.0, "Vzz_axis": "along c", "isotope": "63Cu", "quadrupole_coupling_size_MHz": 5.42, "highest_NQR_line_MHz": 2.71}, "Ag": {"Vzz_1e21_V_per_m2": 1.36, "asymmetry": 0.0}, "Zn": {"Vzz_1e21_V_per_m2": 1.28, "asymmetry": 0.0, "isotope": "67Zn", "quadrupole_coupling_size_MHz": 3.78, "highest_NQR_line_MHz": 1.13}, "Al": {"Vzz_1e21_V_per_m2": 0.03}}}, "ground_state": {"method": "r²SCAN", "program": "dft", "energy_above_hull_meV_per_atom": 50, "magnetic_order": "none"}, "notes_on_the_results": {"notes": ["By Löwdin's projections, Cu's d orbitals hold 9.76 electrons, and dxy + dx²−y² − (dxz + dyz)/2 − dz² is −0.01, with z along the axis of Vzz. These counts move charge from anions to cations, so they compare only between sites with like neighbours, and to about 0.03 electron. A positive imbalance makes Vzz more positive, but uneven p orbitals, which aren't counted, often outweigh it.", "At Ag, Zn and Al, a coarser mesh of k-points may change the gradient by up to a quarter, or by 0.04 × 10²¹ V/m² where it is small.", "At Al the asymmetry comes out as 0.00, and 27Al's coupling and highest NQR line as 0.099 and 0.03 MHz. Only Vzz is given as a value, and it shows only that the gradient is near zero, since in a metal so small a one may be mostly the k-mesh's noise."]}, "run_times": {"this_property": ["r²SCAN single point with electric field gradients (4 atoms, 17,496 k-points): 25 s on 16 vCPUs (AMD EPYC).", "r²SCAN single point with electric field gradients (4 atoms, 7,056 k-points): 41 s on 4 vCPUs (AMD EPYC).", "r²SCAN single point (4 atoms, 3,584 k-points): 27 s on 4 vCPUs (AMD EPYC).", "Together these used 11 vCPU-minutes."]}}